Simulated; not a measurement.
{"fragment": "CH4", "formula": "CH4", "covered_by": "CH3*, 6 in the cell, or 5.4 a nm²", "face": "CoSi₂(111)", "about": "Part of a network of reactions for the thermal atomic layer deposition of CoSi2 on itself. The slab was cut from the crystal at rev-vdW-DF2's lattice (a = 5.349 Å), and is 10.7 Å thick, with its lowest 50% of atoms held and Si outermost. In rev-vdW-DF2 it had the lowest surface energy of 18 endings of 9 low-index faces that aren't polar, each in its smallest cell, at chemical potentials midway between those of the film's equilibria with its two neighbouring solids. In rev-vdW-DF2's tests of this slab with Cl, CO and an adatom, a finer k-mesh than the energies' moved an energy of adsorption by up to 0.02 eV (1.6%), a wider cell (where the site was the same) by 0.01 eV (1.2%), and more held layers by 0.09 eV (7.5%), where the percentages are of those energies' mean size.", "method": "Plane-wave PAW DFT in our DFT code. rev-vdW-DF2 made the structures and vibrations, from starts that learned potentials proposed, and r²SCAN+rVV10, optB88-vdW and RPBE are single points on those structures. optB88-vdW is close kin to rev-vdW-DF2, so their agreement shows little. RPBE has no dispersion, so it binds large fragments too weakly, to the slab and to each other. A star marks what is adsorbed. Energies are electronic, with no zero-point energy unless they say so. PET-MAD ran with D3 dispersion. The slab is Co36Si72, with its lowest 54 atoms held, in a cell of 1.12 nm² by 27.5 Å, with a dipole correction. Its k-mesh is 2×2 shifted for structures and 3×3 shifted for energies, which are extrapolated from a Gaussian smearing of 0.2 eV. Each energy had a search for lower electronic states. rev-vdW-DF2's also tested for a magnet, and the other methods have spin only where it found one. In a bond or a structure the slab's atoms are marked (s) and the layer's (l), and z is from the slab's highest atom under the layer alone. Atoms count as bonded within 1.22 times the sum of their covalent radii plus 0.1 Å, and hollows of different stacking aren't told apart. Wavenumbers are with the slab held still, so by the reduced mass the stretch of a bond to one of its atoms is too low, by up to about half where that atom is much the lighter. The layer is held still too, so the stretch of a heavy atom's bond to one of its light atoms can be several times too low. The layer's copies are spectators, and whatever the equation names is added to them. Every structure has that same count, which stay whole on the slab but are arranged anew, and its energy is taken against the layer alone, as its own search arranged it, which needn't be the lowest way. What is added can squeeze the spectators into the rest of a small cell, which can cost more than on a wide face at this coverage. Only a metal atom that is added, bare or in a complex, may bond to spectators, and not if one of its ligands is their like. Any other bond to one counts as another species, and so as another step. Whether such a layer would form, or last at a process's temperature, isn't tested here.", "the_layer_alone_in_rev-vdW-DF2": {"copies_by_their_bonds": {"C to 1 Si": 6}, "it_rebuilds_the_face": "It moves atoms of the slab by up to about 0.9 Å."}, "known_errors": ["Against 9 binding energies of H, O and small molecules on Ru, Rh and Ir, derived from measurements, the mean absolute error was 0.33 eV (29% of the mean size) in rev-vdW-DF2, 0.49 (43%) in r²SCAN+rVV10, 0.33 (29%) in optB88-vdW and 0.29 (25%) in RPBE. In rev-vdW-DF2, all of them were too strong. RPBE's error is mostly that of NH₃ and two alkanes, which it binds too weakly or not at all. In rev-vdW-DF2, 7 differences between them of over 0.2 eV (0.61 on average) were 25% off, and 100% had the right sign. So rev-vdW-DF2 missed our pass mark (0.2 eV and 25%, with differences under 50% off and 85% right in sign). Trends between faces are barely tested. No measured case had a halogen, a precursor or a large ligand, or was on Mo or a compound.", "That check is of clean faces. Among spectators only two values were checked, water's binding among O on Ru and CO's barrier to burning among O on Rh (with 0.44 of a layer, against the measured 0.5), and the mean absolute error was 0.18 eV (20% of the mean size) in rev-vdW-DF2, 0.33 (37%) in r²SCAN+rVV10, 0.18 (21%) in optB88-vdW and 0.27 (30%) in RPBE. These are too few for a pass.", "A lower arrangement may exist. A fragment that is no step's reactant has seldom had such a start.", "Of 161 random states and tops on covered faces, a search twice as long from another seed found one lower by over 0.1 eV for 29 (18%), by 1.12 eV at most, and only a higher one for 25. It found one for 1 of the 2 that had none.", "In 14 random cases with no spin in the narrower cells, VASP's r²SCAN+rVV10 gave the saddles' heights over their two ends within 0.008 eV of this program's on average (1.0% of their mean size), and 0.04 eV at worst."], "search": "The learned potential PET-MAD relaxed 121 starts, and then 64 changes to the lowest. Another learned potential relaxed the lowest again. DFT relaxed 5 of the proposed structures.", "reaction": "CH4(g) → CH4*", "its_energy_eV": {"covered": {"rev-vdW-DF2": -0.16, "r²SCAN+rVV10": -0.16, "optB88-vdW": -0.22, "RPBE": 0.09, "range": "0.31 eV, 197% of their mean size (0.06 eV without RPBE)", "signs": "differ, but only by RPBE's"}, "clean": {"rev-vdW-DF2": -0.12, "r²SCAN+rVV10": -0.12, "optB88-vdW": -0.16, "RPBE": 0.05}}, "rise_from_the_clean_face_eV": {"rev-vdW-DF2": -0.04, "r²SCAN+rVV10": -0.04, "optB88-vdW": -0.06, "RPBE": 0.04, "range": "0.10 eV, of values near zero (0.02 eV without RPBE)", "signs": "differ, but only by RPBE's"}, "in_rev-vdW-DF2": {"bonded": "it lies clear of the slab", "bonded_on_the_clean_face": "no bond to the slab", "bonds_to_the_slab_Å": "none, and the nearest contact is 3.12 Å", "own_bonds_Å": {"C1–H2": 1.1, "C1–H3": 1.1, "C1–H4": 1.1, "C1–H5": 1.1}, "bader_charge_e": -0.01, "bader_charges_e": {"C1": -0.01, "H2": 0.0, "H3": 0.0, "H4": 0.0, "H5": -0.01}, "work_function_eV": {"the_layer_alone": 4.23, "with_it": 4.19}, "wavenumbers_cm-1": "31 50 59 81 100 113 1284 1287 1290 1500 1505 2943 3038 3052 3054", "to_the_nearest_spectators_Å": ["H5–H(l) 2.53", "H5–H(l) 2.61", "H5–H(l) 2.64"], "structure_Å": "C1 0.00 0.00 3.66; H2 -0.77 -0.16 4.43; H3 0.32 -0.96 3.25; H4 0.86 0.51 4.11; H5 -0.41 0.62 2.86; H(l) -2.81 -0.01 2.30; H(l) -0.87 3.11 2.24; H(l) 1.28 2.57 2.29"}, "notes_on_the_results": {"doubts": ["CH4*, with the layer, moves an atom of the slab by about 0.89 Å, so it doesn't simply lie on the face as that was cut."]}, "run_times": ["a search for a fragment's layers with the learned potential PET-MAD (168 atoms): 4,833 s on 16 vCPUs (AMD EPYC).", "anneals by molecular dynamics, and relaxations with a learned potential, and not DFT (132 atoms): 98 s on one shared H100.", "relaxations with a learned potential, and not DFT, 2 runs (132 to 137 atoms): 2 s each on one shared H100.", "rev-vdW-DF2 relaxation of a slab in our DFT code, 10 runs (132 to 137 atoms): 60 to 287 s each on 16 vCPUs (AMD EPYC, Intel Xeon).", "rev-vdW-DF2 single point on a slab in our DFT code, with a search for lower electronic states, 3 runs (132 to 137 atoms): 100 to 959 s each on 16 vCPUs (AMD EPYC, Intel Xeon).", "a search for a fragment's poses with the learned potential PET-MAD (113 atoms): 189 s on 16 vCPUs (AMD EPYC).", "a search for a fragment's poses among spectators with the learned potential PET-MAD (137 atoms): 989 s on 16 vCPUs (AMD EPYC).", "r²SCAN+rVV10 single point on a slab in our DFT code, with a search for lower electronic states, 2 runs (132 to 137 atoms): 192 to 409 s each on 16 vCPUs (AMD EPYC, Intel Xeon).", "optB88-vdW single point on a slab in our DFT code, with a search for lower electronic states, 2 runs (132 to 137 atoms): 50 to 65 s each on 16 vCPUs (AMD EPYC).", "RPBE single point on a slab in our DFT code, with a search for lower electronic states, 2 runs (132 to 137 atoms): 42 to 183 s each on 16 vCPUs (AMD EPYC, Intel Xeon).", "rev-vdW-DF2 force constants of an adsorbate by finite differences in our DFT code (137 atoms): 644 s on 16 vCPUs (Intel Xeon)."]}